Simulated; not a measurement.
{"material": "Al3Nb", "structure_type": "D022", "space_group": "I4/mmm (139)", "method": "Plane-wave PAW DFT, on a perfect, fully ordered crystal. r²SCAN, PBEsol and RPBE each relaxed it at 0 K within its space group, and searched its primitive cell for a lower electronic or magnetic state. Each keeps its own lattice. The main method is r²SCAN, whose lattice and moments any further method takes, with no such search. Spin–orbit coupling is left out unless it's named. Each film or square line is a flawless single crystal at 295 K, with the bulk's bands, and with walls that are assumed to scatter every electron diffusely. Grain boundaries, liners, surface states and confinement are left out, so the narrowest widths only show that model's limit. It's solved in the relaxation-time approximation, in which each state takes the transport time of the nearest patch of the Fermi surface in the bulk's full Boltzmann solution for scattering by phonons. A mean is over 192 evenly spread orientations, as for long grains in series.", "lab_check": "This model passed its lab check on elemental metals' films. With diffuse faces the main method differed from 16 measured rises in resistivity of thin single-crystal films, of 6 elemental metals and nearly all from one laboratory, by 39% on average (12 too low), where our limit for passing is 50%, and gave about half of the one magnet's. It differed from 12 less certain values by a factor of 1.5 on average. An earlier study of this model missed a stricter limit on more films. Lines are unchecked. No compound has a firm check.", "conventional_cell_by_method": {"r²SCAN": {"a_A": 3.8345, "c_A": 8.5786}, "PBEsol": {"a_A": 3.823, "c_A": 8.5681}, "RPBE": {"a_A": 3.8758, "c_A": 8.6829}}, "primitive_cell_in_r²SCAN": {"vectors_A": [[-1.9173, 1.9173, 4.2893], [1.9173, -1.9173, 4.2893], [1.9173, 1.9173, -4.2893]], "fractional_sites": [["Al", 0.5, 0.5, 0.0], ["Al", 0.25, 0.75, 0.5], ["Al", 0.75, 0.25, 0.5], ["Nb", 0.0, 0.0, 0.0]]}, "largest_difference_from_a_fuller_solution_on_the_Cartesian_axes_at_5_to_20_nm_percent": {"r²SCAN": 0.8, "PBEsol": 1.4, "RPBE": 1.2, "r²SCAN with spin–orbit coupling": 1.1}, "widths_nm": [2, 3, 4, 5, 7, 10, 15, 20, 30, 50], "mean_resistivity_uohm_cm": {"r²SCAN": {"bulk": 23.2, "film": [183.0, 138.0, 114.0, 98.4, 80.0, 65.2, 52.7, 46.0, 38.8, 32.7], "line": [427.0, 298.0, 233.0, 193.0, 147.0, 112.0, 83.5, 69.0, 54.0, 41.7]}, "PBEsol": {"bulk": 22.1, "film": [168.0, 127.0, 105.0, 90.6, 73.6, 60.0, 48.6, 42.5, 36.0, 30.4], "line": [390.0, 272.0, 212.0, 176.0, 134.0, 102.0, 76.0, 62.9, 49.4, 38.4]}, "RPBE": {"bulk": 25.8, "film": [181.0, 137.0, 113.0, 98.4, 80.4, 66.0, 53.8, 47.3, 40.4, 34.5], "line": [409.0, 286.0, 224.0, 186.0, 143.0, 109.0, 82.4, 68.6, 54.5, 42.9]}, "r²SCAN with spin–orbit coupling": {"bulk": 25.5, "film": [195.0, 147.0, 122.0, 106.0, 86.1, 70.3, 57.0, 49.8, 42.2, 35.6], "line": [449.0, 314.0, 246.0, 204.0, 156.0, 119.0, 89.3, 74.0, 58.3, 45.2]}}, "least_and_most_of_the_orientations_tried_in_r²SCAN_uohm_cm": {"film": {"5 nm": [66.6, 130.0], "10 nm": [47.8, 81.0], "20 nm": [36.3, 53.7]}, "line": {"5 nm": [115.0, 227.0], "10 nm": [73.4, 127.0], "20 nm": [49.8, 76.2]}}, "by_top_face_in_r²SCAN_uohm_cm": {"(001), with the current along [100]": {"film": {"5 nm": 70.2, "10 nm": 49.8, "20 nm": 38.4}, "line": {"5 nm": 175.0, "10 nm": 103.0, "20 nm": 65.5}}, "(001), with the current at right angles to [100]": {"film": {"5 nm": 70.2, "10 nm": 49.8, "20 nm": 38.4}, "line": {"5 nm": 175.0, "10 nm": 103.0, "20 nm": 65.5}}, "(100), with the current along [010]": {"film": {"5 nm": 110.0, "10 nm": 72.3, "20 nm": 50.2}, "line": {"5 nm": 175.0, "10 nm": 103.0, "20 nm": 65.5}}, "(100), with the current at right angles to [010]": {"film": {"5 nm": 69.6, "10 nm": 49.2, "20 nm": 36.9}, "line": {"5 nm": 115.0, "10 nm": 73.4, "20 nm": 49.8}}, "(110), with the current along [1-11]": {"film": {"5 nm": 76.5, "10 nm": 53.2, "20 nm": 39.3}, "line": {"5 nm": 170.0, "10 nm": 101.0, "20 nm": 64.0}}, "(110), with the current at right angles to [1-11]": {"film": {"5 nm": 93.6, "10 nm": 62.7, "20 nm": 44.7}, "line": {"5 nm": 224.0, "10 nm": 126.0, "20 nm": 75.5}}, "(101), with the current along [010]": {"film": {"5 nm": 105.0, "10 nm": 69.6, "20 nm": 48.8}, "line": {"5 nm": 175.0, "10 nm": 103.0, "20 nm": 65.7}}, "(101), with the current at right angles to [010]": {"film": {"5 nm": 89.6, "10 nm": 60.3, "20 nm": 43.1}, "line": {"5 nm": 158.0, "10 nm": 94.3, "20 nm": 60.1}}, "(111), with the current along [1-10]": {"film": {"5 nm": 103.0, "10 nm": 68.4, "20 nm": 48.0}, "line": {"5 nm": 170.0, "10 nm": 101.0, "20 nm": 64.3}}, "(111), with the current at right angles to [1-10]": {"film": {"5 nm": 83.2, "10 nm": 56.6, "20 nm": 40.9}, "line": {"5 nm": 135.0, "10 nm": 83.4, "20 nm": 55.0}}}, "mean_resistivity_of_a_10_nm_line": {"range_across_methods_as_percent_of_their_mean": 16.0, "over_copper's_in_the_same_functional": {"r²SCAN": 13.7, "PBEsol": 12.7, "RPBE": 12.6, "r²SCAN with spin–orbit coupling": 14.6}}, "mean_resistivity_of_a_5_nm_line": {"range_across_methods_as_percent_of_their_mean": 15.0, "over_copper's_in_the_same_functional": {"r²SCAN": 13.3, "PBEsol": 12.2, "RPBE": 12.1, "r²SCAN with spin–orbit coupling": 14.1}}, "run_times": ["r²SCAN relaxation of the crystal, with a search for lower electronic states, in the DFT code (4 atoms): 173 s on 16 vCPUs (AMD EPYC).", "PBEsol relaxation of the crystal, with a search for lower electronic states, in the DFT code (4 atoms): 68 s on 32 vCPUs (AMD EPYC).", "RPBE relaxation of the crystal, with a search for lower electronic states, in the DFT code (4 atoms): 71 s on 32 vCPUs (AMD EPYC).", "r²SCAN phonons and phonon-limited resistivity, in the DFT code (4 atoms): 1,016 s on 32 vCPUs (AMD EPYC).", "PBEsol phonons and phonon-limited resistivity, in the DFT code (4 atoms): 635 s on 32 vCPUs (AMD EPYC).", "RPBE phonons and phonon-limited resistivity, in the DFT code (4 atoms): 549 s on 32 vCPUs (AMD EPYC).", "r²SCAN with spin–orbit coupling phonons and phonon-limited resistivity, in the DFT code (4 atoms): 4,601 s on 32 vCPUs (AMD EPYC)."]}